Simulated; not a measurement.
{"series": "Capture at the levels of Ag_Ga in wurtzite GaN", "what_changes": "the charge", "about": "These values are gathered from the members' own records, and the series may have further members that aren't given here. A pair of members is compared in the methods that have both. The methods disagree on it if two put it in opposite orders, each by more than any stated margin, and it's otherwise too close to tell if one is within that margin. Signs are counted likewise. A percentage is null where the mean size is within the margin. Agreement between methods doesn't show that they're right.", "quantities": [{"quantity": "the level above the valence band, in eV", "methods_and_checks": ["DFT, in supercells of 120 to 224 sites, with the screened hybrid HSE06, r²SCAN with 1/ε∞ of exact exchange (DD-r²SCAN), the middle-range hybrid HISS and plain r²SCAN. Each has its own band edges and its own curves, along the line between the two charges' minima. A small v is a vacancy. HSE06's levels passed their lab check, missing 55 measured ones, mostly in Si, Ge and GaN, by 0.13 eV on average (10% of the gap), while HISS's and r²SCAN's failed it. HSE06's differences within a host missed by 0.14 eV, nearly their own mean size, its only three in oxides were about 0.4 eV too shallow, and no gate oxide or silicon nitride was checked."], "members": [{"member": "(+1/0)", "DD-r²SCAN": 0.93, "HISS": 0.97, "r²SCAN": 0.29}, {"member": "(0/-1)", "HSE06": 1.23, "DD-r²SCAN": 1.47, "HISS": 1.47, "r²SCAN": 0.88}, {"member": "(-1/-2)", "note": "Its own record has further notes.", "HSE06": 1.86, "DD-r²SCAN": 2.09, "HISS": 2.12, "r²SCAN": 1.51}]}, {"quantity": "the mean of the two charges' relaxation energies, in eV", "methods_and_checks": ["DFT, in supercells of 120 to 224 sites, with the screened hybrid HSE06, r²SCAN with 1/ε∞ of exact exchange (DD-r²SCAN), the middle-range hybrid HISS and plain r²SCAN. Each has its own band edges and its own curves, along the line between the two charges' minima. A small v is a vacancy. These missed their lab check: 20 in HSE06, mostly in GaN, were too large by 0.17 eV on average (53% of their mean), as an offset and not a factor, though changes within a host were good to 28%."], "members": [{"member": "(+1/0)", "HSE06": 0.37, "DD-r²SCAN": 0.37, "HISS": 0.41, "r²SCAN": 0.32}, {"member": "(0/-1)", "HSE06": 0.4, "DD-r²SCAN": 0.41, "HISS": 0.45, "r²SCAN": 0.34}, {"member": "(-1/-2)", "note": "Its own record has further notes.", "HSE06": 0.45, "DD-r²SCAN": 0.46, "HISS": 0.51, "r²SCAN": 0.41}], "agreement": {"margin": 0.03, "all methods": {"on_each_member's_sign": {"agree": 3, "disagree": 0}, "on_each_pair's_order": {"disagree": 0}}, "DD-r²SCAN against HSE06": {"on_each_member's_sign": {"agree": 3, "disagree": 0}, "on_each_pair's_order": {"disagree": 0}, "mean_difference": 0.00667, "mean_absolute_difference_as_percent_of_the_mean_size": 1.6, "mean_absolute_difference_in_changes_between_members_as_percent_of_their_mean_size": 12.5}, "HISS against HSE06": {"on_each_member's_sign": {"agree": 3, "disagree": 0}, "on_each_pair's_order": {"disagree": 0}, "mean_difference": 0.05, "mean_absolute_difference_as_percent_of_the_mean_size": 12.3, "mean_absolute_difference_in_changes_between_members_as_percent_of_their_mean_size": 25.0}, "r²SCAN against HSE06": {"on_each_member's_sign": {"agree": 3, "disagree": 0}, "on_each_pair's_order": {"disagree": 0}, "mean_difference": -0.05, "mean_absolute_difference_as_percent_of_the_mean_size": 12.3, "mean_absolute_difference_in_changes_between_members_as_percent_of_their_mean_size": 25.0}}}, {"quantity": "the classical barrier to capturing an electron, in eV, where the level is in the gap and the curves give one under 2.5", "methods_and_checks": ["DFT, in supercells of 120 to 224 sites, with the screened hybrid HSE06, r²SCAN with 1/ε∞ of exact exchange (DD-r²SCAN), the middle-range hybrid HISS and plain r²SCAN. Each has its own band edges and its own curves, along the line between the two charges' minima. A small v is a vacancy. These missed their lab check: half of 16 in HSE06 were 0.12 to 2.3 eV where the measured activation energy is under 0.09, so a high one doesn't show that the real capture is slow."], "members": [{"member": "(+1/0)", "note": "HSE06's is over 2.5. r²SCAN's rests on an extended curve."}, {"member": "(0/-1)", "note": "HSE06's, DD-r²SCAN's, HISS's and r²SCAN's rest on an extended curve."}, {"member": "(-1/-2)", "note": "Its own record has further notes."}]}, {"quantity": "the classical barrier to capturing a hole, in eV, where the level is in the gap and the curves give one under 2.5", "methods_and_checks": ["DFT, in supercells of 120 to 224 sites, with the screened hybrid HSE06, r²SCAN with 1/ε∞ of exact exchange (DD-r²SCAN), the middle-range hybrid HISS and plain r²SCAN. Each has its own band edges and its own curves, along the line between the two charges' minima. A small v is a vacancy. These missed their lab check: half of 16 in HSE06 were 0.12 to 2.3 eV where the measured activation energy is under 0.09, so a high one doesn't show that the real capture is slow."], "members": [{"member": "(+1/0)", "HSE06": 0.08, "r²SCAN": 0.0}, {"member": "(0/-1)", "note": "HSE06's, DD-r²SCAN's, HISS's and r²SCAN's rest on an extended curve."}, {"member": "(-1/-2)", "note": "Its own record has further notes. HSE06's, DD-r²SCAN's, HISS's and r²SCAN's rest on an extended curve."}]}]}